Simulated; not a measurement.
{"formula": "RbO3", "space_group": "P2_1/c", "property": "shifts of the vibrations at Γ with pressure", "method": {"name": "harmonic modes at Γ, from force constants by displacements in r²SCAN, in cells with 2% less and more volume, with the shape and atoms relaxed, in the same magnetic order", "program": "The DFT code, with our own scripts for the modes and their slopes", "known_error": "We haven't tested a magnet's slopes against measurement, but in 14 insulators without moments, half of 62 measured slopes, all under 10 cm⁻¹ per GPa, were met within 0.4."}, "notes": ["A Grüneisen parameter is −d ln ν/d ln V, and a slope is that times the frequency over the bulk modulus, both at zero pressure and 0 K.", "Under 50 cm⁻¹ neither a Grüneisen parameter nor a slope counts as a value, since a small error in the forces can change them much.", "In our tests, two codes' Grüneisen parameters differed by up to 0.15 for lines above 170 cm⁻¹, and mostly by up to 0.4 for those from 90 to 150, and none under 90 was compared. For a line near 90 cm⁻¹ that pressure softens fast, they were −5.9 and −4.4.", "Polar modes are taken at their transverse frequencies.", "The cell's angles change too, so the axes' changes needn't add up to the volume's.", "The remaining notes are on the crystal's structure and ground state.", "r²SCAN can choose the wrong magnetic order, or give one to a crystal that really has none."], "caution": "The crystal's structure or ground state is in some doubt; see the notes after the results.", "values": {"highest_mode_slope_cm-1_per_GPa": 3.9, "highest_mode_gruneisen_parameter": 0.07, "least_gruneisen_parameter_of_modes_from_50_cm-1": -0.6, "modes": [{"frequency_cm-1": 44, "symmetry": "Bg", "allowed_in": "Raman", "gruneisen_parameter": null, "slope_cm-1_per_GPa": null, "kinetic_energy_and_motion": "Rb 51%, O 49%"}, {"frequency_cm-1": 50, "symmetry": "Ag", "allowed_in": "Raman", "gruneisen_parameter": null, "slope_cm-1_per_GPa": null, "kinetic_energy_and_motion": "Rb 71%, O 29%"}, {"frequency_cm-1": 55, "symmetry": "Bu", "allowed_in": "infrared", "gruneisen_parameter": 0.7, "slope_cm-1_per_GPa": 2.2, "kinetic_energy_and_motion": "Rb 77%, O 23%"}, {"frequency_cm-1": 64, "symmetry": "Au", "allowed_in": "infrared", "gruneisen_parameter": 1.2, "slope_cm-1_per_GPa": 4.2, "kinetic_energy_and_motion": "Rb 66%, O 34%"}, {"frequency_cm-1": 71, "symmetry": "Ag", "allowed_in": "Raman", "gruneisen_parameter": 0.6, "slope_cm-1_per_GPa": 2.5, "kinetic_energy_and_motion": "Rb 69%, O 31%"}, {"frequency_cm-1": 72, "symmetry": "Ag", "allowed_in": "Raman", "gruneisen_parameter": 1.8, "slope_cm-1_per_GPa": 7.1, "kinetic_energy_and_motion": "Rb 80%, O 20%"}, {"frequency_cm-1": 73, "symmetry": "Au", "allowed_in": "infrared", "gruneisen_parameter": 0.5, "slope_cm-1_per_GPa": 2.0, "kinetic_energy_and_motion": "Rb 51%, O 49%"}, {"frequency_cm-1": 74, "symmetry": "Bg", "allowed_in": "Raman", "gruneisen_parameter": 0.6, "slope_cm-1_per_GPa": 2.2, "kinetic_energy_and_motion": "Rb 85%"}, {"frequency_cm-1": 83, "symmetry": "Ag", "allowed_in": "Raman", "gruneisen_parameter": 0.6, "slope_cm-1_per_GPa": 2.8, "kinetic_energy_and_motion": "O 93%; shifts O₃ groups"}, {"frequency_cm-1": 83, "symmetry": "Bg", "allowed_in": "Raman", "gruneisen_parameter": 0.6, "slope_cm-1_per_GPa": 2.5, "kinetic_energy_and_motion": "Rb 72%, O 28%"}, {"frequency_cm-1": 88, "symmetry": "Bu", "allowed_in": "infrared", "gruneisen_parameter": 0.5, "slope_cm-1_per_GPa": 2.2, "kinetic_energy_and_motion": "O 69%, Rb 31%"}, {"frequency_cm-1": 93, "symmetry": "Au", "allowed_in": "infrared", "gruneisen_parameter": 1.6, "slope_cm-1_per_GPa": 8.1, "kinetic_energy_and_motion": "Rb 56%, O 44%"}, {"frequency_cm-1": 94, "symmetry": "Bg", "allowed_in": "Raman", "gruneisen_parameter": 1.5, "slope_cm-1_per_GPa": 7.8, "kinetic_energy_and_motion": "O 59%, Rb 41%"}, {"frequency_cm-1": 94, "symmetry": "Ag", "allowed_in": "Raman", "gruneisen_parameter": 1.5, "slope_cm-1_per_GPa": 7.9, "kinetic_energy_and_motion": "O 59%, Rb 41%"}, {"frequency_cm-1": 99, "symmetry": "Au", "allowed_in": "infrared", "gruneisen_parameter": 1.0, "slope_cm-1_per_GPa": 5.3, "kinetic_energy_and_motion": "O 58%, Rb 42%"}, {"frequency_cm-1": 107, "symmetry": "Bu", "allowed_in": "infrared", "gruneisen_parameter": 2.4, "slope_cm-1_per_GPa": 14.2, "kinetic_energy_and_motion": "O 91%; shifts O₃ groups"}, {"frequency_cm-1": 113, "symmetry": "Bg", "allowed_in": "Raman", "gruneisen_parameter": 2.2, "slope_cm-1_per_GPa": 13.7, "kinetic_energy_and_motion": "O 85%; shifts O₃ groups"}, {"frequency_cm-1": 118, "symmetry": "Bg", "allowed_in": "Raman", "gruneisen_parameter": 1.7, "slope_cm-1_per_GPa": 10.8, "kinetic_energy_and_motion": "O 82%, Rb 18%"}, {"frequency_cm-1": 119, "symmetry": "Bu", "allowed_in": "infrared", "gruneisen_parameter": 2.3, "slope_cm-1_per_GPa": 14.8, "kinetic_energy_and_motion": "O 68%, Rb 32%; shifts O₃ groups"}, {"frequency_cm-1": 123, "symmetry": "Au", "allowed_in": "infrared", "gruneisen_parameter": 3.0, "slope_cm-1_per_GPa": 19.8, "kinetic_energy_and_motion": "O 91%; shifts O₃ groups"}, {"frequency_cm-1": 125, "symmetry": "Ag", "allowed_in": "Raman", "gruneisen_parameter": 3.2, "slope_cm-1_per_GPa": 21.9, "kinetic_energy_and_motion": "O 88%"}, {"frequency_cm-1": 136, "symmetry": "Bg", "allowed_in": "Raman", "gruneisen_parameter": 1.2, "slope_cm-1_per_GPa": 8.9, "kinetic_energy_and_motion": "O 94%; turns O₃ groups"}, {"frequency_cm-1": 139, "symmetry": "Ag", "allowed_in": "Raman", "gruneisen_parameter": 1.3, "slope_cm-1_per_GPa": 10.1, "kinetic_energy_and_motion": "O 87%; turns O₃ groups"}, {"frequency_cm-1": 141, "symmetry": "Bu", "allowed_in": "infrared", "gruneisen_parameter": 1.5, "slope_cm-1_per_GPa": 11.6, "kinetic_energy_and_motion": "O 95%; turns O₃ groups"}, {"frequency_cm-1": 143, "symmetry": "Ag", "allowed_in": "Raman", "gruneisen_parameter": 2.0, "slope_cm-1_per_GPa": 15.9, "kinetic_energy_and_motion": "O 95%; turns O₃ groups"}, {"frequency_cm-1": 145, "symmetry": "Au", "allowed_in": "infrared", "gruneisen_parameter": 1.3, "slope_cm-1_per_GPa": 10.3, "kinetic_energy_and_motion": "O 98%; turns O₃ groups"}, {"frequency_cm-1": 148, "symmetry": "Au", "allowed_in": "infrared", "gruneisen_parameter": 2.3, "slope_cm-1_per_GPa": 18.6, "kinetic_energy_and_motion": "O 96%"}, {"frequency_cm-1": 155, "symmetry": "Bu", "allowed_in": "infrared", "gruneisen_parameter": 1.9, "slope_cm-1_per_GPa": 15.9, "kinetic_energy_and_motion": "O 86%; turns O₃ groups"}, {"frequency_cm-1": 156, "symmetry": "Bg", "allowed_in": "Raman", "gruneisen_parameter": 2.4, "slope_cm-1_per_GPa": 20.2, "kinetic_energy_and_motion": "O 95%"}, {"frequency_cm-1": 167, "symmetry": "Au", "allowed_in": "infrared", "gruneisen_parameter": 1.1, "slope_cm-1_per_GPa": 10.0, "kinetic_energy_and_motion": "O 94%; turns O₃ groups"}, {"frequency_cm-1": 168, "symmetry": "Ag", "allowed_in": "Raman", "gruneisen_parameter": 1.1, "slope_cm-1_per_GPa": 10.2, "kinetic_energy_and_motion": "O 98%; turns O₃ groups"}, {"frequency_cm-1": 177, "symmetry": "Bg", "allowed_in": "Raman", "gruneisen_parameter": 1.21, "slope_cm-1_per_GPa": 11.6, "kinetic_energy_and_motion": "O 94%; turns O₃ groups"}, {"frequency_cm-1": 191, "symmetry": "Bu", "allowed_in": "infrared", "gruneisen_parameter": 1.2, "slope_cm-1_per_GPa": 12.5, "kinetic_energy_and_motion": "O 97%; turns O₃ groups"}, {"frequency_cm-1": 638, "symmetry": "Bu", "allowed_in": "infrared", "gruneisen_parameter": 0.1, "slope_cm-1_per_GPa": 3.4, "kinetic_energy_and_motion": "O 100%; bends O₃ groups"}, {"frequency_cm-1": 638, "symmetry": "Au", "allowed_in": "infrared", "gruneisen_parameter": 0.11, "slope_cm-1_per_GPa": 3.7, "kinetic_energy_and_motion": "O 100%; bends O₃ groups"}, {"frequency_cm-1": 639, "symmetry": "Bg", "allowed_in": "Raman", "gruneisen_parameter": 0.11, "slope_cm-1_per_GPa": 3.7, "kinetic_energy_and_motion": "O 100%; bends O₃ groups"}, {"frequency_cm-1": 640, "symmetry": "Ag", "allowed_in": "Raman", "gruneisen_parameter": 0.1, "slope_cm-1_per_GPa": 3.4, "kinetic_energy_and_motion": "O 100%; bends O₃ groups"}, {"frequency_cm-1": 874, "symmetry": "Ag", "allowed_in": "Raman", "gruneisen_parameter": 0.14, "slope_cm-1_per_GPa": 6.6, "kinetic_energy_and_motion": "O 100%; stretches O–O antisymmetrically"}, {"frequency_cm-1": 875, "symmetry": "Bu", "allowed_in": "infrared", "gruneisen_parameter": 0.11, "slope_cm-1_per_GPa": 5.2, "kinetic_energy_and_motion": "O 100%; stretches O–O antisymmetrically"}, {"frequency_cm-1": 886, "symmetry": "Bg", "allowed_in": "Raman", "gruneisen_parameter": 0.15, "slope_cm-1_per_GPa": 7.0, "kinetic_energy_and_motion": "O 100%; stretches O–O antisymmetrically"}, {"frequency_cm-1": 906, "symmetry": "Au", "allowed_in": "infrared", "gruneisen_parameter": 0.13, "slope_cm-1_per_GPa": 6.3, "kinetic_energy_and_motion": "O 100%; stretches O–O antisymmetrically"}, {"frequency_cm-1": 1083, "symmetry": "Bg", "allowed_in": "Raman", "gruneisen_parameter": 0.04, "slope_cm-1_per_GPa": 2.5, "kinetic_energy_and_motion": "O 100%; stretches O–O symmetrically"}, {"frequency_cm-1": 1084, "symmetry": "Bu", "allowed_in": "infrared", "gruneisen_parameter": 0.04, "slope_cm-1_per_GPa": 2.6, "kinetic_energy_and_motion": "O 100%; stretches O–O symmetrically"}, {"frequency_cm-1": 1086, "symmetry": "Au", "allowed_in": "infrared", "gruneisen_parameter": 0.06, "slope_cm-1_per_GPa": 3.4, "kinetic_energy_and_motion": "O 100%; stretches O–O symmetrically"}, {"frequency_cm-1": 1088, "symmetry": "Ag", "allowed_in": "Raman", "gruneisen_parameter": 0.07, "slope_cm-1_per_GPa": 3.9, "kinetic_energy_and_motion": "O 100%; stretches O–O symmetrically"}], "bulk_modulus_GPa": 18, "percent_change_of_axes_for_1_percent_of_volume": {"a": 0.4, "b": 0.46, "c": 0.33}}, "structure": {"cell": {"a": 6.426, "b": 5.964, "c": 8.756, "beta": 122.49}, "sites": [["Rb", "4e", 0.2267, 0.2443, 0.0851], ["O", "4e", 0.0955, 0.5627, 0.7901], ["O", "4e", 0.2828, 0.7057, 0.8885], ["O", "4e", 0.3201, 0.7493, 0.5525]], "relaxed_in": "r²SCAN", "starting_structure": "a calculated one from the Materials Project"}, "ground_state": {"method": "r²SCAN", "program": "dft", "energy_above_hull_meV_per_atom": 42, "magnetic_order": "antiferromagnetic"}, "notes_on_the_results": {"notes": ["A separate calculation of its harmonic spectrum, by frozen waves, found no imaginary mode at its own wavevectors.", "The remaining notes are on the crystal's structure and ground state.", "Where a spin is spread over several atoms, as here, the gap in r²SCAN was typically about half of HSE06's in our tests."]}, "run_times": {"this_property": ["r²SCAN relaxation in a fixed cell, 9 runs (16 atoms, 150 k-points, spin-polarised): from 28 s (2 steps) to 85 s (5 steps) on 16 vCPUs (AMD EPYC), summing to 7.4 min.", "r²SCAN finite-difference Γ-point phonons with their ground state, 3 runs (16 atoms, 54 k-points, spin-polarised): 2.3 to 11 min each on 16 vCPUs, summing to 21 min.", "Together these used 7.6 vCPU-hours."]}}